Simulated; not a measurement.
{"formula": "Sc(NH3)Cl3", "space_group": "P-1", "property": "band gap under pressure", "method": {"name": "r²SCAN+rVV10, from cells of slightly less and more volume with the shape and atoms relaxed, at 0 K", "program": "dft", "known_error": "In our tests of r²SCAN on nine mostly stiff crystals without moments, the gap's dE/d ln V was on average 1.0 eV from the measured one and its dE/dP 7 meV per GPa, though a soft crystal's error per GPa can be many times that."}, "notes": ["Its molecules, chains or layers are only weakly bound to one another, so the modulus, and any slope per GPa, is rough.", "The remaining notes are on the crystal's structure and ground state.", "The gap in r²SCAN+rVV10 is typically 20 to 30% too narrow, by our tests."], "structure": {"cell": {"a": 6.924, "b": 9.06, "c": 9.141, "alpha": 72.44, "beta": 78.03, "gamma": 78.82}, "sites": [["Sc", "2i", 0.0834, 0.1948, 0.4386], ["Sc", "2i", 0.3999, 0.3087, 0.0503], ["N", "2i", 0.2918, 0.2866, 0.5353], ["N", "2i", 0.2982, 0.7983, 0.0425], ["H", "2i", 0.1843, 0.7729, 0.0036], ["H", "2i", 0.2756, 0.4062, 0.4997], ["H", "2i", 0.2674, 0.2569, 0.6541], ["H", "2i", 0.2681, 0.762, 0.1613], ["H", "2i", 0.2842, 0.9177, 0.0134], ["H", "2i", 0.4386, 0.2488, 0.5034], ["Cl", "2i", 0.0889, 0.4212, 0.2019], ["Cl", "2i", 0.1061, 0.955, 0.6633], ["Cl", "2i", 0.2087, 0.6786, 0.434], ["Cl", "2i", 0.2272, 0.1912, 0.9241], ["Cl", "2i", 0.4, 0.08, 0.2863], ["Cl", "2i", 0.4137, 0.5503, 0.8299]], "relaxed_in": "r²SCAN+rVV10", "starting_structure": "a measured one from the Crystallography Open Database"}, "values": {"gap_slope_with_pressure_meV_per_GPa": -130, "gap_slope_with_log_volume_eV": 2.07, "least_direct_gap_slope_with_log_volume_eV": 2.03, "hydrostatic_bulk_modulus_GPa": 15.9}, "ground_state": {"method": "r²SCAN+rVV10", "program": "dft", "energy_above_hull_meV_per_atom": 0, "band_gap_eV": 4.16, "magnetic_order": "none"}, "notes_on_the_results": {"notes": ["With 2% less and more volume (steps of 0.02 in ln V), and the shape and atoms relaxed, the pressure changes by +0.34 and −0.29 GPa, which is a bulk modulus of 15.9 GPa. Each 1% of volume changes a by 0.32%, b by 0.34% and c by 0.36%, and the angles too.", "The r²SCAN+rVV10 gap changes by −43 meV when squeezed and by +40 meV when stretched, so dE/d ln V is 2.07 eV and dE/dP is −130.3 meV per GPa.", "The least direct gap changes by −41 meV when squeezed and by +40 meV when stretched, so its dE/d ln V is 2.03 eV and its dE/dP is −127.5 meV per GPa."]}, "run_times": {"this_property": ["r²SCAN+rVV10 relaxation in a fixed cell, 11 runs (32 atoms, 80 k-points): from 24 s (1 step) to 75 s (7 steps) on 16 vCPUs (AMD EPYC), summing to 8.8 min.", "r²SCAN+rVV10 single point with band energies, 3 runs (32 atoms, 24 k-points, bands at 82 k-points): 19 to 23 s each on 16 vCPUs (AMD EPYC), summing to 64 s.", "Together these used 2.6 vCPU-hours."]}}